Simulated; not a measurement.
{"formula": "CaZnSn", "space_group": "P6_3mc", "property": "pair of antisites", "of": {"defect": "Sn and Zn on each other's sites", "charge": 0}, "method": {"name": "r²SCAN supercell, relaxed in a fixed cell", "program": "dft", "known_error": "It wasn't checked against measurement; in our tests larger cells changed it by up to 0.52 eV, and may change it by more where the two atoms aren't neighbours or leave their sites."}, "notes": ["Two nearby atoms of unlike elements, from among Ca, Sn and Zn, were exchanged in a supercell of 48 atoms that repeats every 9.3 Å, and all atoms were relaxed in the fixed cell.", "The values leave out spin–orbit coupling."], "values": {"energy_to_exchange_two_nearby_atoms_eV": 1.17}, "structure": {"cell": {"a": 4.644, "c": 7.579}, "sites": [["Ca", "2a", 0, 0, 0], ["Zn", "2b", "1/3", "2/3", 0.1882], ["Sn", "2b", "1/3", "2/3", 0.7802]], "relaxed_in": "r²SCAN", "starting_structure": "a measured one from the Crystallography Open Database"}, "ground_state": {"method": "r²SCAN", "program": "dft", "energy_above_hull_meV_per_atom": 0, "magnetic_order": "none"}, "notes_on_the_results": {"notes": ["The cheapest pair that stays exchanged is Sn–Zn (2.77 Å), whose exchange takes 1.17 eV.", "The mean distance to the atoms that were nearest to each site goes from 2.85 to 2.68 Å with Zn on Sn's site (3 Zn and 1 Sn, which end at 2.57 to 2.84 Å) and from 2.93 to 3.06 Å with Sn on Zn's site (3 Ca, 1 Zn and 3 Sn, which end at 2.75 to 3.29 Å). Those atoms are each site's nearest before the swap, and needn't be so afterwards.", "A learned potential (PET-OMat) gave DFT its first guesses, and found no other low minimum by pushing the atoms around this pair, leaving aside any in which it goes back. Also relaxed: Sn–Zn (3.09 Å), 0.11 eV higher; Ca–Zn (3.57 Å), 1.83 eV higher. Ca–Zn (3.04 Å) doesn't count, since on relaxing one of the two atoms goes back to its own site. Further pairs were relaxed only with that potential, which puts Ca–Sn (3.42 Å) and Ca–Sn (3.16 Å) higher, though it can misrank them."]}, "run_times": {"this_property": ["The learned potential PET-OMat, relaxations of a supercell with an antisite pair, 2 runs (48 atoms): 43 s (1 defect position) and 48 s (5 defect positions) on 16 vCPUs (AMD EPYC).", "r²SCAN relaxation in a fixed cell, 6 runs (48 atoms, 18 k-points): from 37 s (5 steps) to 2.1 min (16 steps) on 16 vCPUs (AMD EPYC), summing to 6.0 min.", "r²SCAN single point, 2 runs (6 atoms): 10 s (144 k-points) and 28 s (1,568 k-points) on 4 vCPUs (AMD EPYC).", "r²SCAN single point, 3 runs (48 atoms, 196 k-points): 72 s to 2.5 min each on 16 vCPUs (AMD EPYC), summing to 6.2 min.", "Together these used 3.7 vCPU-hours.", "Its runs, timed or not, include those on the perfect crystal."]}}